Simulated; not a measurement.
{"formula": "Ba2Bi2S5", "space_group": "C2/m", "property": "Seebeck coefficient against doping and temperature", "of": {"carriers": "electrons"}, "method": {"name": "Boltzmann equation at a constant relaxation time, on HSE06's bands with spin–orbit coupling, as our own script fitted them to its levels and r²SCAN's", "program": "The DFT code and BoltzTraP2 26.3.1", "known_error": "In our only tests with gaps over 1 eV in r²SCAN, on three oxides and TiCoSb, whose gaps reach 2.2 eV, it fell short of all 14 measured coefficients, typically by a third."}, "notes": ["Each mass is that of one parabolic band with as many electrons and the same conductivity or Seebeck coefficient.", "The values without an axis are for grains of all orientations side by side. In so low a symmetry the axes are the conductivity's principal ones, which are found anew at each doping and temperature.", "While one sign of carrier conducts, the coefficient depends on how the relaxation time changes with energy, and not on its length. The second set of values has scattering in proportion to the density of states, which in doped crystals missed measurements by more, nearly always falling short, and sometimes had the wrong sign.", "Doping only moves the Fermi level in the static crystal's bands, which is crude at 10²¹ per cm³. Phonon drag and polarons are left out, and whether the crystal can be so doped or so heated isn't calculated.", "The remaining notes are on the crystal's structure and ground state.", "Without spin–orbit coupling, the gap in r²SCAN+rVV10 of a compound of Pb, Bi or Po can be far wider than the real one, as it is in PbTe and Bi₂Te₃.", "With spin–orbit coupling a gap in r²SCAN+rVV10 is usually too narrow, so it needn't be nearer the real one than the gap without."], "values": {"net_doping_per_cm3": [1e+18, 1e+19, 1e+20, 1e+21], "seebeck_coefficient_microvolt_per_K": {"300 K": [-452, -260, -113, -53], "600 K": [-586, -390, -215, -82], "900 K": [-652, -461, -272, -103]}, "seebeck_coefficient_with_scattering_by_density_of_states_microvolt_per_K": {"300 K": [-385, -193, -39, -41], "600 K": [-487, -291, -114, -53], "900 K": [-557, -364, -179, -70]}, "seebeck_coefficient_by_axis_microvolt_per_K": {"best conducting": {"300 K": [-451, -259, -116, -57], "600 K": [-598, -402, -229, -83], "900 K": [-663, -472, -282, -101]}, "second": {"300 K": [-455, -263, -110, -24], "600 K": [-565, -369, -186, -53], "900 K": [-616, -430, -238, -79]}, "third": {"300 K": [-450, -258, -108, -81], "600 K": [-597, -402, -232, -116], "900 K": [-686, -490, -303, -138]}}, "conductivity_over_relaxation_time_1e18_per_ohm_m_s": {"300 K": [0.063, 0.62, 5.1, 34], "600 K": [0.047, 0.47, 4.3, 31], "900 K": [0.039, 0.38, 3.6, 28]}, "conductivity_over_relaxation_time_by_axis_1e18_per_ohm_m_s": {"best conducting": {"300 K": [0.092, 0.89, 7.2, 63], "600 K": [0.071, 0.71, 6.5, 55], "900 K": [0.061, 0.61, 5.9, 49]}, "second": {"300 K": [0.072, 0.71, 6.0, 23], "600 K": [0.052, 0.51, 4.5, 21], "900 K": [0.037, 0.36, 3.3, 19]}, "third": {"300 K": [0.026, 0.25, 2.0, 15], "600 K": [0.02, 0.19, 1.8, 16], "900 K": [0.018, 0.17, 1.7, 16]}}, "undoped_seebeck_coefficient_microvolt_per_K": {"600 K": 134, "900 K": 133}, "undoped_seebeck_coefficient_with_scattering_by_density_of_states_microvolt_per_K": {"600 K": -191, "900 K": -78}, "undoped_seebeck_coefficient_by_axis_microvolt_per_K": {"best conducting": {"600 K": 70, "900 K": 84}, "second": {"600 K": 368, "900 K": 335}, "third": {"600 K": -909, "900 K": -616}}, "undoped_conductivity_over_relaxation_time_1e18_per_ohm_m_s": {"600 K": 4.1e-05, "900 K": 0.0048}, "undoped_conductivity_over_relaxation_time_by_axis_1e18_per_ohm_m_s": {"best conducting": {"600 K": 5.8e-05, "900 K": 0.0072}, "second": {"600 K": 5.6e-05, "900 K": 0.006}, "third": {"600 K": 8.9e-06, "900 K": 0.0012}}, "undoped_carriers_of_each_sign_per_cm3": {"600 K": 390000000000000.0, "900 K": 5.5e+16}, "fermi_level_above_the_conduction_band_bottom_eV": {"300 K": [-0.07, -0.01, 0.09, 0.25], "600 K": [-0.21, -0.09, 0.04, 0.24], "900 K": [-0.39, -0.21, -0.02, 0.23]}, "conductivity_mass_in_electron_masses": {"300 K": [0.45, 0.46, 0.56, 0.83], "600 K": [0.59, 0.6, 0.66, 0.91], "900 K": [0.74, 0.74, 0.78, 1.0]}, "seebeck_mass_in_electron_masses": {"300 K": [0.73, 0.74, 0.9, 1.8], "600 K": [1.0, 1.0, 1.2, 1.4], "900 K": [1.2, 1.2, 1.3, 1.2]}, "highest_power_factor_over_relaxation_time_1e10_W_per_m_K2_s": {"300 K": 13, "600 K": 27, "900 K": 38}, "doping_at_that_power_factor_per_cm3": {"300 K": 6e+20, "600 K": 5e+20, "900 K": 4e+20}, "seebeck_coefficient_at_that_power_factor_microvolt_per_K": {"300 K": -75, "600 K": -128, "900 K": -162}, "with_a_coefficient_of_at_least_100_microvolt_per_K": {"highest_power_factor_over_relaxation_time_1e10_W_per_m_K2_s": {"300 K": 6.8}, "doping_at_that_power_factor_per_cm3": {"300 K": 1e+20}, "seebeck_coefficient_at_that_power_factor_microvolt_per_K": {"300 K": -101}}, "gap_of_these_bands_eV": 1.28}, "structure": {"cell": {"a": 14.515, "b": 5.364, "c": 8.436, "beta": 125.01}, "sites": [["Ba", "4i", 0.3808, 0, 0.7336], ["Bi", "4i", 0.1113, 0, 0.8082], ["S", "2a", 0, 0, 0], ["S", "4i", 0.122, 0, 0.492], ["S", "4i", 0.3553, 0, 0.0918]], "relaxed_in": "r²SCAN+rVV10", "starting_structure": "a calculated one from the Alexandria database"}, "ground_state": {"method": "r²SCAN+rVV10", "program": "dft", "energy_above_hull_meV_per_atom": 90, "magnetic_order": "none"}, "notes_on_the_results": {"notes": ["The bands are r²SCAN's, corrected by a fit to HSE06's own levels at 42 k-points. Near the edges the fit misses a point that is left out of it by about 3 meV, on average.", "The bands have a gap of 1.28 eV, against a gap of 1.07 eV in r²SCAN with spin–orbit coupling.", "Within 0.3 eV of their bottom, the conduction bands have minima at a point near k = (1, 0.45, −0.5) (2 valleys) and at a point near k = (0.77, 0.44, 0.01) (2 valleys, 0.20 eV higher). Here k is in the reciprocal axes of the conventional cell. Valleys with a barrier of under 15 meV between them count as one. Where two bands cross, the interpolation can make the crossing look like a valley.", "The sums count the calculated bands' states within 1.2 eV of the band edges, with BoltzTraP2's limit on the Fermi function's argument (fd._FD_XMAX) set to 60. For the second set, our script finds the mean squared velocity at each energy in bins of 0.005 meV, on up to eight randomly shifted k-meshes.", "BoltzTraP2 interpolated the bands from 534 k-points that symmetry leaves distinct, and misses further points near the edges by about 2 meV. As a check, the sums were repeated with those further points in the interpolation, with other random shifts. That changes the given tables of Seebeck coefficients and conductivities by 3% or less, with a coefficient's size taken as at least 86 μV/K and at most 500.", "The undoped values hang on the gap, and the coefficient above all on the assumption that electrons and holes have the same relaxation time. At 600 and 900 K the two sets disagree even in its sign, so the bands alone don't settle it. At 600 and 900 K they hold only for a perfect crystal, since a real one's defects can outnumber so few carriers. At 300 K so few carriers cross the gap that they aren't given.", "The highest power factor is sought among the dopings of 10¹⁷ to 10²¹ per cm³ that give the coefficient the carriers' own sign, and leave the Fermi level within 0.5 eV of the gap. At 300 K its coefficient is under 100 μV/K in size, so the carriers' own conduction of heat would leave a poor thermoelectric."]}, "run_times": {"this_property": ["r²SCAN single point, 2 runs (9 atoms): 9 s (45 k-points) and 16 s (180 k-points) on 4 vCPUs (AMD EPYC).", "r²SCAN single point with band energies, 3 runs (9 atoms, 45 k-points): from 9 s (bands at 15 k-points) to 13 s (bands at 81 k-points) on 4 vCPUs (AMD EPYC), summing to 33 s.", "r²SCAN+SOC single point with band energies, 8 runs (9 atoms, 45 k-points): from 5 s (bands at 4 k-points) to 74 s (bands at 129 k-points) on 16 vCPUs, summing to 4.4 min.", "Gaussian-process model of a hybrid's correction to the bands, 3 runs: 1 s each on 4 vCPUs (AMD EPYC), summing to 3 s.", "HSE06+SOC single point with band energies, 2 runs (9 atoms, 30 k-points, light settings): 1.9 min (bands at 12 k-points) and 2.3 min (bands at 18 k-points) on 16 vCPUs (Intel Xeon).", "BoltzTraP2, band interpolation and Boltzmann transport, 2 runs (9 atoms, 6 bands): 10 s (534 irreducible k-points) and 15 s (566 irreducible k-points) on 4 vCPUs (AMD EPYC).", "BoltzTraP2, band interpolation and search for valleys (9 atoms, 6 bands, 534 irreducible k-points): 4 s on 4 vCPUs (AMD EPYC).", "Together these used 2.4 vCPU-hours."]}}